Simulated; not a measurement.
{"subject": "A step of wet etching: the Ge–H bond of Ge(SiH₃)₃–H, attacked in water by F⁻, with 3 further water molecules", "context": "The cluster is a free molecule that stands for one site of SiGe, with no lattice to hold it. The etchant is met in ammonium fluoride and buffered HF. Clusters and etchants are crossed systematically, so this needn't be a workable etch, and one step's rate isn't a film's etch rate.", "cluster_smiles": "[SiH3][Ge:1]([SiH3])([SiH3])[H:2]", "etchant_smiles": "[F-:3]", "numbered_atoms": "1 is the centre, 2 leaves it, and 3 or an atom like it attacks. Protons on N, O, S and halogens are free to move, so the names are of the starting forms.", "total_charge": -1, "method": {"search": "A learned potential (OrbMol-v2), with a correction for the solvent that we fitted to DFT, searched at random for the complexes, intermediates and saddles, with protons passing directly or by way of the other molecules. It kept only paths on which the named etchant breaks the named bond, though a water may bind the centre too, and which leave the cluster's other bonds whole. So an attack by another of the molecules, on another bond or on a capping group may be faster. Most of that search ran on a quicker network that we taught to copy the potential, which then refined the lowest. All structures are closed shells, so no path by way of radicals, or of the solid's own electrons and holes, was searched.", "structures_and_vibrations": "B3LYP-D4 in PySCF, in a C-PCM continuum of water with SMD's radii (but at least 2 Å for metals), then converged the lowest candidates, followed each saddle downhill to both its ends by relaxations in short steps, and gave the vibrations, by differences of its forces. Its basis is def2-SVP on H to F, and def2-TZVP on heavier atoms without the main groups' f functions, with diffuse functions on N, chalcogens and halogens. Every structure, vibration and energy here is from DFT or beyond. ", "energies": "Final energies are single points by PySCF, in the def2-TZVPD basis with density fitting, in SMD's continuum of water at 25 °C, with SMD18's radii for Br and I and at least 2 Å for each metal. Elements past Kr have def2's scalar-relativistic core potentials, and there is no other relativity, no spin–orbit coupling and no counterpoise correction. The second continuum is C-PCM, with 1.2 times the van der Waals radii (1.32 Å for H, and at least 2.4 Å for metals) and no surface tensions. The values in a vacuum are on the same structures. There most ions with two or more negative charges don't bind their last electrons, which only the basis holds in. CCSD(T) is a composite estimate of its basis limit in a vacuum, with ωB97M-V's solvation energy added: Hartree–Fock in quadruple zeta, MP2's correlation extrapolated from triple and quadruple zeta (both by PySCF), and Psi4's DLPNO-CCSD(T) less its local MP2 in triple zeta, with its normal cut-offs, but for a tight one on pairs and looser ones on triples. The bases are jun-cc-pV(n+d)Z for H, B to F and Al to Cl, cc-pwCVnZ for the d block, and aug-cc-pwCVnZ less its highest diffuse shell for the heavier p block, with core potentials from Cu on. The d block's outer cores and the heavier p block's d shells are correlated, and other cores are frozen. On 14 small reactions of ours, the local approximation was 0.014 eV (0.6% of their mean size) from canonical CCSD(T) on average, and at most 0.04 eV (3%), and bound every complex a little too weakly.", "charges_and_bond_orders": "Charges, Wiberg's bond orders (both in intrinsic atomic orbitals) and frontier levels are ωB97M-V's in SMD. Atoms are numbered by their lines in that point's own structure, and angles are in degrees.", "free_energies": "A free energy adds to each method's energy the zero-point and thermal terms of a rigid rotor and harmonic oscillator, with Grimme's free-rotor entropy for soft modes, at 1 mol/L. Each state is the lowest arrangement that was found for it, with no symmetry number or entropy of conformers, so values are for one bond. Changes of conformer and of hydrogen bonds, the moves of protons away from an intermediate's centre or within the reactants' and products' complexes, and a metal's uptake of water are all taken to be fast.", "barriers_and_rates": "The barrier is the largest rise in free energy along the path, from the separate reactants, their complex, or any intermediate that is reached before that rise's top. B3LYP-D4, with estimated thermal terms, judges which minima off the path are so reached. But where such a minimum seemed deep enough to raise the barrier, and its way in lay within about 30 kJ/mol of that top, ωB97M-V at 25 °C settles it for all methods. Every method's barrier is along the path that is lowest by ωB97M-V, which needn't be its own lowest. Rates are Eyring's, with no tunnelling or recrossing. The continuum is that of pure water at 25 °C at every temperature, which is a rough stand-in for a hot or concentrated bath, and its own entropy is counted in the energy. Bringing molecules together costs a gas's entropy here, so a barrier from the separate reactants probably grows too fast with temperature, by roughly 15 kJ/mol in 100 K, and these rates give no reliable activation energy."}, "known_errors": "These calculations missed their check against measurements, in every method. On 31 measured rates of molecules in water, ωB97M-V's barriers are 13 kJ/mol (17%) off on average, which is over a hundredfold in rate. It orders 49 of 53 clearly different pairs of molecules' rates rightly, but its differences are about as far off as the measured ones are large. Against 19 etch rates of Si, Ge and their compounds, each taken as one site's barrier, it's 27 kJ/mol (30%) off, and orders only 16 of 21 clear pairs rightly, so it doesn't predict selectivities. Its 22 activation energies are 30 kJ/mol (51%) too low on average. No molecule tested an oxidation, fluoride's attack on Si, or any bond of Si or Ge but Si–O, and nothing tested HfO₂, ZrO₂, a low-k film or any III–V compound but AlN. For bonds of Ge, ωB97M-V rightly makes SiGe slower than Si in TMAH, but with a barrier 40 kJ/mol (46%) too high. That of Ge in H₂O₂ is 57 (83%) too high, which wrongly makes it slower than Si there, though it really etches far faster. In our own tests, three new searches in place of the one, with an earlier and less thorough way of following them up, moved 102 barriers by 4 kJ/mol (6%) on average, 13 of them by over 10, and by at most 26. Converging and vibrating the structures again in a triple-zeta basis on every atom moved 21 smaller cases' barriers by 1.2 kJ/mol (1.4%) on average, and by at most 4. The forces leave out the grid's response. Adding it, on a finer grid, moved 34 structures' free energies by 0.3 kJ/mol on average (0.4% of a typical barrier), and by at most 3.", "separate_reactants": {"about": "The zero of every level is the cluster alone at 1 mol/L, and the etchant together with its waters at 1 mol/L, each in the continuum.", "cluster": {"centre": "Ge2", "centre's_charge": -0.13, "centre's_neighbours": [{"atoms": "Ge2–H8", "group": "H, which leaves", "length_ang": 1.547, "bond_order": 0.97, "charge": -0.05}, {"atoms": "Ge2–Si1", "group": "SiH₃", "length_ang": 2.391, "bond_order": 0.99, "charge": 0.45, "angle_from_the_leaving_atom": 108}, {"atoms": "Ge2–Si3", "group": "SiH₃", "length_ang": 2.391, "bond_order": 0.99, "charge": 0.45, "angle_from_the_leaving_atom": 109}, {"atoms": "Ge2–Si4", "group": "SiH₃", "length_ang": 2.391, "bond_order": 0.99, "charge": 0.45, "angle_from_the_leaving_atom": 108}], "highest_filled_eV": -9.609, "lowest_empty_eV": 1.008}, "etchant_with_its_waters": {"molecules": "F⁻ + 3 H₂O", "highest_filled_eV": -11.043, "imaginary_modes_counted_as_real_per_cm": ["44i"]}}, "mechanism": "direct: no adduct of the new group was found to lie on the path", "lowest_path_found": [{"point": "the reactants' complex", "molecules": "GeSi₃H₁₀ + F⁻ + 3 H₂O", "free_energy_at_25_C_kJ_per_mol": {"ωB97M-V": 36.6, "PBE0-D3(BJ)": 36.4, "r²SCAN-D4": 36.0, "LC-ωPBE-D3(BJ)": 37.0, "ωB97M-V in C-PCM": 45.5}, "energy_without_thermal_terms_by_ωB97M-V_kJ_per_mol": -23.6, "centre": "Ge2", "centre's_charge": -0.13, "centre's_neighbours": [{"atoms": "Ge2–H5", "group": "H, which leaves", "length_ang": 1.545, "bond_order": 0.96, "charge": -0.06}, {"atoms": "Ge2–Si1", "group": "SiH₃", "length_ang": 2.391, "bond_order": 0.99, "charge": 0.44, "angle_from_the_leaving_atom": 110}, {"atoms": "Ge2–Si3", "group": "SiH₃", "length_ang": 2.391, "bond_order": 0.99, "charge": 0.44, "angle_from_the_leaving_atom": 110}, {"atoms": "Ge2–Si4", "group": "SiH₃", "length_ang": 2.392, "bond_order": 0.99, "charge": 0.45, "angle_from_the_leaving_atom": 108}]}, {"point": "saddle 1", "what": "Between the two ends of its descents, Ge2–F6 forms, Ge2–O9 forms and Ge2–H5 breaks.", "unstable_mode_per_cm": "79i", "that_mode_mostly_changes": ["Ge2–H5", "Ge2–O9"], "free_energy_at_25_C_kJ_per_mol": {"ωB97M-V": 183.2, "PBE0-D3(BJ)": 188.0, "r²SCAN-D4": 180.9, "LC-ωPBE-D3(BJ)": 194.6, "ωB97M-V in C-PCM": 184.7}, "energy_without_thermal_terms_by_ωB97M-V_kJ_per_mol": 131.0, "centre": "Ge2", "centre's_charge": 0.34, "centre's_neighbours": [{"atoms": "Ge2–H5", "group": "H, which leaves", "length_ang": 2.973, "bond_order": 0.04, "charge": -0.52}, {"atoms": "Ge2–Si1", "group": "SiH₃", "length_ang": 2.393, "bond_order": 0.97, "charge": 0.43, "angle_from_the_leaving_atom": 65}, {"atoms": "Ge2–Si3", "group": "SiH₃", "length_ang": 2.393, "bond_order": 0.97, "charge": 0.43, "angle_from_the_leaving_atom": 65}, {"atoms": "Ge2–Si4", "group": "SiH₃", "length_ang": 2.399, "bond_order": 0.96, "charge": 0.46, "angle_from_the_leaving_atom": 115}, {"atoms": "Ge2–F6", "group": "F", "length_ang": 1.889, "bond_order": 0.5, "charge": -0.61, "hydrogen_bonds_accepted": 1, "angle_from_the_leaving_atom": 144}, {"atoms": "Ge2–O9", "group": "OH₂", "length_ang": 2.999, "bond_order": 0.05, "charge": -0.83, "hydrogen_bonds_accepted": 0, "angle_from_the_leaving_atom": 47}], "other_imaginary_modes_counted_as_real_per_cm": ["26i"]}, {"point": "intermediate 1", "what": "an intermediate with the bond broken and a new group on the centre", "molecules": "GeSi₃H₁₁OF + H⁻ + 2 H₂O", "free_energy_at_25_C_kJ_per_mol": {"ωB97M-V": 179.4, "PBE0-D3(BJ)": 184.9, "r²SCAN-D4": 174.3, "LC-ωPBE-D3(BJ)": 193.5, "ωB97M-V in C-PCM": 169.8}, "energy_without_thermal_terms_by_ωB97M-V_kJ_per_mol": 119.9, "centre": "Ge2", "centre's_charge": 0.36, "centre's_neighbours": [{"atoms": "Ge2–H5", "group": "H, which leaves", "length_ang": 4.061, "bond_order": 0, "charge": -0.63}, {"atoms": "Ge2–Si1", "group": "SiH₃", "length_ang": 2.398, "bond_order": 0.97, "charge": 0.44, "angle_from_the_leaving_atom": 63}, {"atoms": "Ge2–Si3", "group": "SiH₃", "length_ang": 2.39, "bond_order": 0.97, "charge": 0.45, "angle_from_the_leaving_atom": 112}, {"atoms": "Ge2–Si4", "group": "SiH₃", "length_ang": 2.395, "bond_order": 0.97, "charge": 0.44, "angle_from_the_leaving_atom": 72}, {"atoms": "Ge2–F6", "group": "F", "length_ang": 1.893, "bond_order": 0.48, "charge": -0.66, "hydrogen_bonds_accepted": 0, "angle_from_the_leaving_atom": 148}, {"atoms": "Ge2–O7", "group": "OH₂", "length_ang": 2.523, "bond_order": 0.16, "charge": -0.8, "hydrogen_bonds_accepted": 0, "angle_from_the_leaving_atom": 35}]}, {"point": "saddle 2", "what": "Between the two ends of its descents, H21 moves from O8 to H5.", "unstable_mode_per_cm": "1129i", "that_mode_mostly_changes": ["H5–H21", "O8–H21"], "free_energy_at_25_C_kJ_per_mol": {"ωB97M-V": 182.0, "PBE0-D3(BJ)": 185.3, "r²SCAN-D4": 169.9, "LC-ωPBE-D3(BJ)": 195.7, "ωB97M-V in C-PCM": 172.5}, "energy_without_thermal_terms_by_ωB97M-V_kJ_per_mol": 130.3, "centre": "Ge2", "centre's_charge": 0.37, "centre's_neighbours": [{"atoms": "Ge2–H5", "group": "H, which leaves", "length_ang": 3.77, "bond_order": 0, "charge": -0.49}, {"atoms": "Ge2–Si1", "group": "SiH₃", "length_ang": 2.393, "bond_order": 0.97, "charge": 0.44, "angle_from_the_leaving_atom": 67}, {"atoms": "Ge2–Si3", "group": "SiH₃", "length_ang": 2.391, "bond_order": 0.97, "charge": 0.43, "angle_from_the_leaving_atom": 74}, {"atoms": "Ge2–Si4", "group": "SiH₃", "length_ang": 2.387, "bond_order": 0.97, "charge": 0.44, "angle_from_the_leaving_atom": 117}, {"atoms": "Ge2–F6", "group": "F", "length_ang": 1.95, "bond_order": 0.41, "charge": -0.7, "hydrogen_bonds_accepted": 0, "angle_from_the_leaving_atom": 147}, {"atoms": "Ge2–O8", "group": "OH₂", "length_ang": 2.276, "bond_order": 0.28, "charge": -0.83, "hydrogen_bonds_accepted": 0, "angle_from_the_leaving_atom": 34}], "other_changing_bonds": [{"atoms": "H5–H21", "length_ang": 1.097, "bond_order": 0.43}, {"atoms": "O8–H21", "length_ang": 1.165, "bond_order": 0.47}]}, {"point": "the products' complex", "molecules": "GeSi₃H₁₀OF⁻ + H₂ + 2 H₂O", "free_energy_at_25_C_kJ_per_mol": {"ωB97M-V": 56.7, "PBE0-D3(BJ)": 73.3, "r²SCAN-D4": 58.2, "LC-ωPBE-D3(BJ)": 66.5, "ωB97M-V in C-PCM": 56.9}, "energy_without_thermal_terms_by_ωB97M-V_kJ_per_mol": 15.2, "centre": "Ge2", "centre's_charge": 0.34, "centre's_neighbours": [{"atoms": "Ge2–H5", "group": "H₂, which leaves", "length_ang": 3.569, "bond_order": 0, "charge": 0.01}, {"atoms": "Ge2–Si1", "group": "SiH₃", "length_ang": 2.383, "bond_order": 0.97, "charge": 0.44}, {"atoms": "Ge2–Si3", "group": "SiH₃", "length_ang": 2.385, "bond_order": 0.96, "charge": 0.43}, {"atoms": "Ge2–Si4", "group": "SiH₃", "length_ang": 2.382, "bond_order": 0.97, "charge": 0.45}, {"atoms": "Ge2–F6", "group": "F", "length_ang": 2.383, "bond_order": 0.15, "charge": -0.73, "hydrogen_bonds_accepted": 1}, {"atoms": "Ge2–O8", "group": "OH", "length_ang": 1.925, "bond_order": 0.59, "charge": -0.88, "hydrogen_bonds_accepted": 1}]}], "barrier": {"at_25_C_kJ_per_mol": {"ωB97M-V": 183.2, "PBE0-D3(BJ)": 188.0, "r²SCAN-D4": 180.9, "LC-ωPBE-D3(BJ)": 195.7, "ωB97M-V in C-PCM": 184.7}, "range_over_the_methods_kJ_per_mol": 14.8, "that_range_as_percent_of_ωB97M-V's_barrier": 8, "by_ωB97M-V_it_runs": "from the separate reactants to saddle 1", "its_parts_by_ωB97M-V_kJ_per_mol": {"energy_in_a_vacuum": 80.2, "the_continuum": 50.8, "zero_point_energy": -3.1, "thermal_enthalpy": -0.3, "minus_T_times_entropy": 55.6}, "the_same_rise_by_the_structures'_B3LYP-D4_kJ_per_mol": 197.4}, "rates": [{"celsius": 25, "barrier_by_ωB97M-V_kJ_per_mol": 183.2, "log10_of_the_rate_per_second_with_1_mol_per_L_of_etchant": {"ωB97M-V": -19.3, "PBE0-D3(BJ)": -20.1, "r²SCAN-D4": -18.9, "LC-ωPBE-D3(BJ)": -21.5, "ωB97M-V in C-PCM": -19.6}, "log10_of_the_dilute_rate_constant_from_the_separate_reactants_by_ωB97M-V_L_per_mol_s": -19.3}, {"celsius": 80, "barrier_by_ωB97M-V_kJ_per_mol": 193.2, "log10_of_the_rate_per_second_with_1_mol_per_L_of_etchant": {"ωB97M-V": -15.7, "PBE0-D3(BJ)": -16.4, "r²SCAN-D4": -15.4, "LC-ωPBE-D3(BJ)": -17.6, "ωB97M-V in C-PCM": -15.9}}], "net_reaction": {"about": "That bond's reaction with the neutral reagent, between separate molecules in the continuum with no explicit water, each at 1 mol/L but for water, which is pure. Against eight measured equilibria, ωB97M-V's net reactions are 28 kJ/mol (109%) too favourable for the four in which HF replaces a borate's OH, and 6 (47%) off on average for the rest. Against the NBS tables (Wagman et al., J. Phys. Chem. Ref. Data 11, Suppl. 2, 1982), ωB97M-V in SMD hydrates a lone HF 14 kJ/mol (43%) too weakly, and a water 4 kJ/mol (16%) too strongly, which by itself makes the side with HF too high.", "smiles": "F + [SiH3][GeH]([SiH3])[SiH3] >> [F][Ge]([SiH3])([SiH3])[SiH3] + [H][H]", "free_energy_at_25_C_kJ_per_mol": {"ωB97M-V": -15.0, "PBE0-D3(BJ)": -6.5, "r²SCAN-D4": -20.0, "LC-ωPBE-D3(BJ)": -8.9, "CCSD(T)": -5.6, "ωB97M-V in C-PCM": -17.6}, "energy_without_thermal_terms_by_ωB97M-V_kJ_per_mol": -9.3}, "other_saddles_or_held_points": {"about": "These are the structures' own B3LYP-D4 energies, with no thermal terms, above the reactants' complex. None is on the paths above.", "list": [{"between": ["the products' complex", "a side reaction's product"], "is_a_saddle": true, "energy_kJ_per_mol": 138.3, "changing_bonds_ang": ["Ge–H 2.20", "Ge–F 1.88", "H–H 0.91", "O–H 1.44"]}, {"between": ["the products' complex", "an intermediate with the bond broken and a new group on the centre"], "is_a_saddle": true, "energy_kJ_per_mol": 151.7, "changing_bonds_ang": ["Ge–O 2.48", "H–H 1.14", "O–H 1.13"]}, {"between": ["the reactants' complex", "an intermediate with the bond broken and a new group on the centre"], "is_a_saddle": true, "energy_kJ_per_mol": 167.0, "changing_bonds_ang": ["Ge–H 2.38", "Ge–F 1.86"]}]}, "starts_in_the_search": 28202, "series": ["Ge–H, with H or SiH₃ on the centre, in which what changes is the number of SiH₃ groups on the centre", "Ge–H, with OH or SiH₃ on the centre, in which what changes is the number of SiH₃ groups on the centre", "Ge–H, with F or SiH₃ on the centre, in which what changes is the number of SiH₃ groups on the centre", "Ge–H, with SiH₃ or GeH₃ on the centre, in which what changes is the number of GeH₃ groups on the centre", "M–H with three M′H₃ groups, in which what changes is the elements M and M′", "Ge(SiH₃)₃–H with each etchant"], "structures_ang": {"the separate cluster": ["Si 1.517 1.681 0.146", "Ge -0.335 0.299 -0.470", "Si 0.434 -1.801 -1.315", "Si -1.781 -0.033 1.405", "H 1.044 3.000 0.644", "H 2.298 1.022 1.225", "H 2.415 1.908 -1.017", "H -1.134 1.016 -1.584", "H 1.203 -2.516 -0.263", "H -0.711 -2.656 -1.726", "H 1.320 -1.600 -2.492", "H -2.950 -0.870 1.029", "H -2.279 1.270 1.921", "H -1.041 -0.719 2.496"], "the reactants' complex": ["Si 2.006 -0.097 1.150", "Ge 0.121 1.153 0.373", "Si -1.897 0.278 1.309", "Si 0.376 3.440 1.025", "H 0.054 1.096 -1.170", "F -0.425 -2.349 -1.880", "O -2.273 -0.585 -2.308", "O -0.315 -3.714 0.311", "O 1.769 -1.103 -2.473", "H 1.810 -1.556 0.951", "H 2.182 0.156 2.604", "H 3.247 0.321 0.447", "H -3.083 0.990 0.768", "H -2.038 -1.174 1.037", "H -1.864 0.478 2.783", "H 1.618 4.021 0.450", "H -0.780 4.256 0.568", "H 0.457 3.532 2.507", "H 0.923 -1.579 -2.239", "H -1.840 0.265 -2.146", "H 0.287 -3.224 0.890", "H -0.352 -3.172 -0.528", "H -1.561 -1.263 -2.132", "H 1.577 -0.171 -2.297"], "saddle 1": ["Si 1.202 -1.649 1.022", "Ge 0.881 0.538 0.105", "Si -1.326 1.456 0.221", "Si 2.206 1.139 -1.802", "H -1.310 -1.400 -0.432", "F 1.723 1.565 1.449", "O 0.475 1.137 3.859", "O -3.738 -1.589 -0.791", "O -0.070 -0.815 -2.397", "H 0.144 -1.973 2.010", "H 1.275 -2.688 -0.031", "H 2.510 -1.640 1.742", "H -1.190 2.904 0.561", "H -2.032 1.362 -1.078", "H -2.116 0.808 1.295", "H 1.394 1.854 -2.817", "H 3.283 2.060 -1.342", "H 2.849 -0.051 -2.411", "H 0.953 1.322 3.025", "H -0.229 0.524 3.598", "H -4.033 -0.683 -0.969", "H -2.736 -1.499 -0.653", "H -0.640 -1.121 -1.602", "H 0.527 -1.560 -2.564"], "intermediate 1": ["Si -2.680 -1.306 0.492", "Ge -0.322 -1.684 0.273", "Si 0.504 -2.339 -1.873", "Si 1.152 -0.472 1.719", "H -1.554 2.185 0.317", "F -0.275 -3.355 1.161", "O -0.385 0.490 -1.005", "O 1.969 2.016 -1.229", "O 0.486 3.543 0.486", "H -3.228 -0.581 -0.680", "H -2.975 -0.533 1.726", "H -3.355 -2.627 0.597", "H 1.670 -1.500 -2.248", "H -0.554 -2.180 -2.903", "H 0.932 -3.764 -1.852", "H 0.471 0.721 2.279", "H 2.360 -0.029 0.977", "H 1.583 -1.349 2.841", "H 0.489 0.911 -1.166", "H -0.895 1.194 -0.466", "H 1.530 2.611 -0.568", "H 2.679 1.577 -0.737", "H -0.375 2.993 0.449", "H 0.773 3.479 1.410"], "saddle 2": ["Si -1.551 2.268 1.303", "Ge 0.547 1.407 0.536", "Si 1.409 -0.581 1.547", "Si 1.418 2.168 -1.552", "H -2.214 -1.155 0.376", "F 1.585 2.617 1.659", "O 0.576 -2.246 -1.979", "O -0.697 0.045 -0.797", "O -1.065 -3.353 -0.064", "H -2.596 2.196 0.250", "H -2.024 1.501 2.486", "H -1.392 3.689 1.712", "H 2.006 -1.477 0.523", "H 2.456 -0.258 2.553", "H 0.317 -1.321 2.231", "H 2.504 3.169 -1.371", "H 1.964 1.022 -2.327", "H 0.335 2.796 -2.355", "H 0.186 -2.453 -2.841", "H 0.025 -2.742 -1.325", "H -1.484 -0.571 -0.196", "H -0.182 -0.641 -1.272", "H -0.581 -3.582 0.745", "H -1.542 -2.500 0.160"], "the products' complex": ["Si -1.894 -2.003 0.175", "Ge -0.501 -0.098 -0.157", "Si 1.838 -0.537 -0.307", "Si -1.097 1.855 1.069", "H 0.313 -2.862 -2.262", "F 0.031 -0.765 2.068", "O 1.567 0.472 3.693", "O -0.958 0.516 -1.924", "O 0.580 2.674 -2.464", "H -2.723 -2.295 -1.029", "H -1.076 -3.210 0.460", "H -2.823 -1.782 1.314", "H 2.142 -1.943 0.069", "H 2.347 -0.319 -1.691", "H 2.600 0.366 0.595", "H -1.692 2.903 0.192", "H -2.093 1.529 2.123", "H 0.101 2.442 1.725", "H 1.633 1.374 3.350", "H 0.965 -0.002 3.042", "H 0.020 -2.361 -2.755", "H -0.799 -0.179 -2.581", "H 0.025 1.866 -2.298", "H 1.494 2.359 -2.408"]}, "run_times": ["search by a learned potential (OrbMol-v2) plus a model of solvation, 3 runs (24 atoms): 658 to 1,060 s each on 32 vCPUs (AMD EPYC, Intel Xeon).", "convergence of saddles, with the descents to their ends, by B3LYP-D4 in C-PCM water, in PySCF, 10 runs (24 atoms): 631 to 1,364 s each on 8 vCPUs (AMD EPYC).", "relaxation of the lowest candidates by B3LYP-D4 in C-PCM water, in PySCF, 5 runs (24 atoms): 344 to 541 s each on 8 vCPUs (AMD EPYC, Intel Xeon).", "vibrations by B3LYP-D4 in C-PCM water, in PySCF, 7 runs (14 to 24 atoms): 105 to 841 s each on 16 vCPUs (AMD EPYC, Intel Xeon).", "def2-TZVPD single points in PySCF, in four functionals in SMD water, and in ωB97M-V also in C-PCM and a vacuum, 12 runs (2 to 24 atoms): 5 to 848 s each on 4 vCPUs (AMD EPYC, Intel Xeon).", "search by a learned potential (OrbMol-v2) plus a model of solvation, 4 runs (10 to 14 atoms): 23 to 170 s each on 16 vCPUs (AMD EPYC, Intel Xeon).", "relaxation of the lowest candidates by B3LYP-D4 in C-PCM water, in PySCF, 5 runs (2 to 14 atoms): 12 to 149 s each on 4 vCPUs (AMD EPYC, Intel Xeon).", "vibrations by B3LYP-D4 in C-PCM water, in PySCF, 3 runs (2 to 10 atoms): 4 to 75 s each on 4 vCPUs (AMD EPYC, Intel Xeon).", "search by a learned potential (OrbMol-v2) plus a model of solvation, 2 runs (2 atoms): 11 to 13 s each on 4 vCPUs (AMD EPYC)."]}